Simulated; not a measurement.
{"formula": "CaAgF6", "space_group": "P-1", "property": "electric field gradients and quadrupole couplings", "method": {"name": "r²SCAN", "program": "dft", "known_error": "In our tests on 74 crystals, none a known magnet or with a U, 83 quadrupole couplings lay typically 10% from the measured ones, but small ones can be far off, and in four salts with nearly degenerate d orbitals Fe's Mössbauer splittings were mostly 1.6 to 3 times too large."}, "notes": ["The gradients are for atoms at rest. Vzz is the tensor's principal value of largest size. A coupling is the size of eQVzz/h, for the isotope's tabulated quadrupole moment Q (Stone, IAEA, INDC(NDS)-0833, 2021). A site's number counts its element's sites in the structure's order.", "The gradients are those of the magnetic state, whose order, uneven filling of the orbitals or slight distortion can give a site a gradient or an asymmetry that the structure's symmetry forbids. Where it makes a site's atoms differ, the largest is given. An NQR line leaves out the hyperfine field of that order, which would split it.", "The remaining notes are on the crystal's structure and ground state.", "r²SCAN can choose the wrong magnetic order, or give one to a crystal that really has none."], "caution": "The crystal's structure or ground state is in some doubt; see the notes after the results.", "structure": {"cell": {"a": 4.275, "b": 5.559, "c": 5.258, "alpha": 97.32, "beta": 101.73, "gamma": 111.82}, "sites": [["Ag", "1a", 0, 0, 0], ["Ca", "1g", 0, 0.5, 0.5], ["F", "2i", 0.2595, 0.9462, 0.7589], ["F", "2i", 0.0771, 0.7378, 0.1805], ["F", "2i", 0.38, 0.3412, 0.2926]], "relaxed_in": "r²SCAN", "starting_structure": "a calculated one from the Alexandria database"}, "values": {"sites": {"Ag": {"Vzz_1e21_V_per_m2": -14.5, "asymmetry": 0.24}, "Ca": {"Vzz_1e21_V_per_m2": -0.9, "asymmetry": 0.67, "Vzz_axis": "at 42° to its shortest bond (to F)", "isotope": "43Ca", "quadrupole_coupling_size_MHz": 0.886, "highest_NQR_line_MHz": 0.181}, "F1": {"Vzz_1e21_V_per_m2": 25.0, "asymmetry": 0.1}, "F2": {"Vzz_1e21_V_per_m2": 23.7, "asymmetry": 0.05}, "F3": {"Vzz_1e21_V_per_m2": 15.8, "asymmetry": 0.26}}}, "ground_state": {"method": "r²SCAN", "program": "dft", "energy_above_hull_meV_per_atom": 37, "magnetic_order": "antiferromagnetic"}, "notes_on_the_results": {"notes": ["The remaining notes are on the crystal's structure and ground state.", "The crystal's relaxation moved far from the starting structure.", "Without a U, the gap in r²SCAN of a compound with moments on an open d shell can be several times too narrow."]}, "run_times": {"this_property": ["r²SCAN single point with electric field gradients (16 atoms, 180 k-points, spin-polarised): 47 s on 16 vCPUs (AMD EPYC)."]}}